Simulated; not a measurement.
{"formula": "SrRh2Sn2", "space_group": "I4/mmm", "property": "Bader charges", "method": {"name": "r²SCAN, with Bader's analysis of the density", "program": "our DFT code", "known_error": "In our tests on over 100 crystals, our DFT code's and VASP's mean charges of an element differed by 0.01 e in the median, and by about 0.3 e at most, in perchlorates, where our DFT code's match a calculation with all the electrons."}, "notes": ["A Bader charge is not an oxidation state: in a salt it's usually smaller, and in an alloy it also counts how the atoms share the space.", "Our own script averages the atoms' charges, and gives any maximum of the density on a bond between two like atoms of a non-metal or metalloid to those atoms.", "Electrons between the atoms, as in an electride, count as an atom's unless the density has a maximum there.", "The values leave out spin–orbit coupling."], "values": {"mean_charges_e": {"Sr": 1.42, "Rh": -0.75, "Sn": 0.04}, "mean_basin_volumes_Å3": {"Sr": 19.5, "Rh": 22.5, "Sn": 24.5}}, "structure": {"cell": {"a": 4.434, "c": 11.542}, "sites": [["Sr", "2a", 0, 0, 0], ["Rh", "4d", 0, 0.5, 0.25], ["Sn", "4e", 0, 0, 0.3677]], "relaxed_in": "r²SCAN", "starting_structure": "a calculated one from the Open Quantum Materials Database"}, "ground_state": {"method": "r²SCAN", "program": "our DFT code", "energy_above_hull_meV_per_atom": 7, "magnetic_order": "none"}, "notes_on_the_results": {"notes": ["The remaining notes are on the crystal's structure and ground state.", "The crystal lies 7 meV per atom above another structure of this formula, one from OQMD in space group P4/nmm."]}, "run_times": {"this_property": ["Our DFT code, r²SCAN single point with Bader charges (5 atoms, 864 k-points): 18 s on 4 vCPUs (Intel Xeon)."]}}